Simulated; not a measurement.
{"formula": "BaGa2Si2O8", "space_group": "C2/c", "property": "the electronic and static permittivities, Born charges and optical vibrations at Γ", "method": {"name": "the dielectric response, starting from the crystal as relaxed in PBE0", "program": "our DFT code", "run_in": "PBE0", "as_run": ["Our DFT code calculated the response to a field and the vibrations at Γ by perturbation theory in PBE0, for the relaxed crystal. The force constants come from a coarser k-mesh than usual, and are corrected by the change that r²SCAN shows between the two."], "by_quantity": ["birefringence: PBE0, of the electrons alone, at long wavelengths; in size", "refractive index: PBE0, of the electrons alone, at long wavelengths"], "in_general": "Perturbation theory gives the electronic permittivity and, except in most magnets, the Born charges. Where it can't take the ground state's functional, another stands in. Harmonic vibrations give the ions' part. Against measurements, r²SCAN's electronic permittivity was typically 5% off (HSE06's 2%), at worst 31% high or 66% low, and the top frequency 3%. Across 120 crystals, r²SCAN's static permittivity was typically 4% off below 20, and 21% above. Our DFT code gives the electrons' response and force constants. A repeat uses VASP. Our own scripts take slopes where runs give only forces or Berry phases, impose symmetry and sum rules, find the modes, and apply Gonze and Lee's formulas."}, "notes": ["Our DFT code calculated the response to a field and the vibrations at Γ by perturbation theory in PBE0, for the relaxed crystal. The force constants come from a coarser k-mesh than usual, and are corrected by the change that r²SCAN shows between the two."], "values": {"electronic_permittivity": 2.6, "static_permittivity": 7.9, "refractive_index": 1.611, "birefringence": 0.015, "lowest_optical_vibration_at_Γ_in_cm⁻¹": 46, "highest_vibration_at_Γ_without_the_longitudinal_shift_in_cm⁻¹": 1086, "highest_vibration_at_Γ_with_the_longitudinal_shift_in_cm⁻¹": 1105}, "structure": {"cell": {"a": 13.523, "b": 13.283, "c": 8.757, "beta": 100.75}, "sites": [["Ba", "8f", 0.1856, 0.251, 0.2141], ["Ga", "8f", 0.0764, 0.125, 0.5348], ["Ga", "8f", 0.1304, 0.4335, 0.8868], ["Si", "8f", 0.0767, 0.362, 0.521], ["Si", "8f", 0.144, 0.0716, 0.9051], ["O", "8f", 0.0444, 0.3677, 0.9919], ["O", "8f", 0.06, 0.1201, 0.9947], ["O", "8f", 0.1073, 0.2502, 0.468], ["O", "8f", 0.1162, 0.4317, 0.3921], ["O", "8f", 0.1336, 0.0492, 0.4009], ["O", "8f", 0.1366, 0.3825, 0.696], ["O", "8f", 0.1432, 0.1185, 0.7344], ["O", "8f", 0.2495, 0.1162, 0.0048]], "relaxed_in": "PBE0", "starting_structure": "a measured one from the Crystallography Open Database"}, "notes_on_the_results": {"notes": ["Electronic permittivity ε∞, with the ions held: 2.60 along b, and from 2.57 to 2.62 in the plane of a and c, with a mean of 2.60. Well below the gap and above the vibrations, the mean gives a refractive index of 1.611, and the birefringence is 0.015.", "Born charges in e, as means over directions, with their range over an element's sites: Ba +2.67, Ga +2.78 to +2.79, Si +3.11 to +3.15, O −1.91 to −1.72.", "Static permittivity, with the ions free and the cell held: 7.76 along b, and from 6.28 to 9.79 in the plane of a and c, with a mean of 7.94. Of the 5.35 that the ions add to the mean, 1.19 comes from the vibration at 65 cm⁻¹ (kinetic energy 60% Ba, 22% O and 12% Ga). The lowest vibration that adds 0.1 or more is at 46 cm⁻¹ (60% Ba, 20% O and 13% Ga), and adds 0.21. The polar vibrations' mean frequency, weighted by what each adds and taken over inverse squares, is 96 cm⁻¹.", "Optical vibrations at Γ, without the longitudinal shift, run from 46 to 1086 cm⁻¹, and number 153. The lowest one's kinetic energy is 60% Ba, 20% O and 13% Ga, and the highest one's 67% O and 33% Si. With the field that a long polar wave brings, the highest frequency in any direction is 1105 cm⁻¹."]}, "run_times": {"this_calculation": ["Our DFT code, PBE0 DFPT Γ-point phonons with their ground state (52 atoms, 9 k-points): 3.1 h on 32 vCPUs (AMD EPYC).", "Our DFT code, r²SCAN DFPT Γ-point phonons with their ground state, 2 runs (52 atoms): 2.1 min (9 k-points) and 2.3 min (18 k-points) on 16 vCPUs (AMD EPYC).", "Our DFT code, PBE0 single point (52 atoms, 4 k-points): 40 s on 16 vCPUs (Intel Xeon).", "Our DFT code, PBE0 DFPT permittivity and Born charges with their ground state (52 atoms, 4 k-points): 12 min on 32 vCPUs (Intel Xeon).", "Together these used 107 vCPU-hours."]}}